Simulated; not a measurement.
{"formula": "Nb4MoRu", "space_group": "P4/mmm", "property": "plasma frequency and Fermi velocity", "method": {"name": "r²SCAN", "program": "The DFT code and BoltzTraP2 26.3.1", "known_error": "In our tests on 28 metals, its plasma frequencies missed the measured ones by 13% in the median and were mostly too high, most of all in the magnets Fe and FeSn, at 1.7 and 2.6 times the measured."}, "notes": ["BoltzTraP2 interpolated the bands from 198 irreducible k-points. The sums over the Fermi surface are at 300 K, without spin–orbit coupling. The plasma frequency is Drude's, unscreened. All electrons are taken to have one mean free path λ, which isn't calculated. Correlations that make electrons heavier are left out."], "structure": {"cell": {"a": 3.213, "c": 9.777}, "sites": [["Nb", "2g", 0, 0, 0.3389], ["Nb", "2h", 0.5, 0.5, 0.163], ["Mo", "1a", 0, 0, 0], ["Ru", "1d", 0.5, 0.5, 0.5]], "relaxed_in": "r²SCAN", "starting_structure": "a calculated one from the Alexandria database"}, "values": {"plasma_frequency_eV": 5.62, "rms_fermi_velocity_1e5_m_per_s": 6.47, "resistivity_times_mean_free_path_1e-16_ohm_m2": 11.4, "lowest_plasma_frequency_eV": 4.45, "highest_plasma_frequency_eV": 6.13, "resistivity_times_mean_free_path_along_best_axis_1e-16_ohm_m2": 9.59, "resistivity_times_mean_free_path_along_worst_axis_1e-16_ohm_m2": 18.3}, "ground_state": {"method": "r²SCAN", "program": "dft", "energy_above_hull_meV_per_atom": 13, "magnetic_order": "none"}, "notes_on_the_results": {"notes": ["The plasma frequency is 6.13 eV in the ab plane and 4.45 along c, with a root mean square of 5.62. On their own k-mesh, these sums have 0.49 states per eV and atom at the Fermi level.", "The resistivity times λ is 9.59 × 10⁻¹⁶ Ω m² in the ab plane and 18.3 along c, with a harmonic mean of 11.4."]}, "run_times": {"this_property": ["r²SCAN single point with band energies, 3 runs (6 atoms, 432 k-points): from 11 s (bands at 84 k-points) to 20 s (bands at 320 k-points) on 4 vCPUs (AMD EPYC), summing to 47 s.", "BoltzTraP2, band interpolation and Boltzmann transport, 2 runs (6 atoms): 8 s (6 bands, 84 irreducible k-points) and 8 s (7 bands, 198 irreducible k-points) on 4 vCPUs (AMD EPYC).", "Together these used 4.2 vCPU-minutes."]}}